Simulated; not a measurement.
{"formula": "RuO2", "space_group": "P4_2/mnm", "property": "magnetic ground state among collinear orders", "method": {"name": "r²SCAN", "program": "dft", "known_error": "On oxides and halides that come out as metals without a U in our tests, it told rightly whether a magnet has a net moment or is an antiferromagnet in 25 of 44, and gave moments to 32 of 38 that have no magnetic order."}, "notes": ["The moments are spins alone, and a site's is that within a sphere whose radius is about 0.4 of its atom's shortest bond. That holds only a third to three quarters of a 4d or 5d ion's spin.", "Without a U, r²SCAN can turn an insulating oxide or halide with moments into a metal.", "r²SCAN can give a metal moments that are too large, or that the real one lacks, and can choose the wrong order."], "caution": "Some of these results are doubtful; see the notes after them.", "structure": {"cell": {"a": 4.497, "c": 3.11}, "sites": [["Ru", "2a", 0, 0, 0], ["O", "4f", 0.3045, 0.3045, 0]], "relaxed_in": "r²SCAN", "starting_structure": "a measured one from the Crystallography Open Database"}, "values": {"magnetic_order": "antiferromagnetic", "kind_of_order_is_decided_in_this_method": true, "net_moment_μB_per_formula_unit": 0.0, "site_moments_μB": {"Ru": [0.75, -0.75]}, "list_of_orders": [{"order": "the ground state's order (spins opposed in none of the Ru–Ru pairs at 3.11 Å, all at 3.53 Å and none at 4.48 Å)", "energy_meV_per_magnetic_atom": -28}, {"order": "spins opposed in all of the Ru–Ru pairs at 3.11 Å, half at 3.53 Å and half at 4.48 Å (0.5 μB on Ru)", "energy_meV_per_magnetic_atom": -6.5}, {"order": "spins opposed in all of the Ru–Ru pairs at 3.11 Å, half at 3.53 Å and all at 4.48 Å (0.5 μB on Ru)", "energy_meV_per_magnetic_atom": -5.2}, {"order": "spins opposed in all of the Ru–Ru pairs at 3.11 Å, half at 3.53 Å and none at 4.48 Å (0.4 μB on Ru)", "energy_meV_per_magnetic_atom": -2.5}, {"order": "no moments", "energy_meV_per_magnetic_atom": 0}]}, "measured": ["Measurements find no magnetic order, down to 1.5 K, by neutron diffraction and muon spectroscopy, on single crystals and a powder (Keßler et al., arXiv:2405.10820, 2024)."], "ground_state": {"method": "r²SCAN", "program": "dft", "energy_above_hull_meV_per_atom": 0}, "notes_on_the_results": {"notes": ["By their coarse meshes of k-points, the list's energies can be several meV off.", "Spins are parallel out to 3.11 Å, and opposed in all of the Ru–Ru pairs at 3.54 Å and in none at 4.50 Å. The spins form alternating (100) layers, 2.2 Å apart.", "This is the lowest state found from eight collinear starts. The list's distances and energies, per Ru, are from rougher runs with fewer k-points, on the structure relaxed from parallel spins. With the two compared states relaxed and with the full k-points, this state lies 31 meV per Ru below the state without moments.", "The ground state leaves out spin–orbit coupling, which is strong on Ru, and can change or remove the moments, and with them the order and any gap."]}}